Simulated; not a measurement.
{"formula": "Bi4Cu3V2O14", "space_group": "P-1", "property": "magnetic ground state among collinear orders", "method": {"name": "r²SCAN", "program": "dft", "known_error": "On insulators without a U in our tests, it told rightly whether a magnet has a net moment or is an antiferromagnet in 124 of 135, missed measured ordered moments by 0.4 μB on average, and gave an order to 9 of 22 that really have none."}, "notes": ["The moments are spins alone, and a site's is that within a sphere whose radius is about 0.4 of its atom's shortest bond.", "A label such as Cu1 counts that element's sites, in the structure's order.", "The values with spin–orbit coupling rest on a further run, with no atom moved and the spins started along c. All the others leave it out."], "caution": "Some of these results are doubtful; see the notes after them.", "structure": {"cell": {"a": 5.308, "b": 7.96, "c": 8.069, "alpha": 74.56, "beta": 89.75, "gamma": 70.69}, "sites": [["Bi", "2i", 0.1117, 0.7946, 0.6988], ["Bi", "2i", 0.4337, 0.1544, 0.6388], ["Cu", "1a", 0, 0, 0], ["Cu", "2i", 0.3605, 0.2224, 0.0203], ["V", "2i", 0.2552, 0.5722, 0.2486], ["O", "2i", 0.0082, 0.343, 0.9035], ["O", "2i", 0.195, 0.6846, 0.4058], ["O", "2i", 0.2201, 0.0463, 0.1661], ["O", "2i", 0.2474, 0.9989, 0.5045], ["O", "2i", 0.2921, 0.9251, 0.8581], ["O", "2i", 0.3374, 0.3346, 0.3333], ["O", "2i", 0.4714, 0.3906, 0.8458]], "relaxed_in": "r²SCAN", "starting_structure": "a measured one from the Crystallography Open Database"}, "values": {"magnetic_order": "antiferromagnetic", "kind_of_order_is_decided_in_this_method": true, "net_moment_μB_per_formula_unit": 0.0, "site_moments_μB": {"Cu1": [0.63, -0.63], "Cu2": [0.64, -0.64], "O1": [0.04, -0.04], "O3": [0.16, -0.16], "O7": [0.05, -0.05]}, "with_spin_orbit": {"sizes_of_spin_moments_μB": {"Cu": 0.63, "O": {"from": 0.0, "to": 0.15}}}, "without_it_on_the_same_k_points": {"sizes_of_spin_moments_μB": {"Cu": 0.64, "O": {"from": 0.0, "to": 0.16}}}, "list_of_orders": [{"order": "the ground state's order (spins opposed in none of the Cu1–Cu2 pairs at 3.04 Å, all at 3.27 Å, none of the Cu2–Cu2 pairs at 4.73 Å and all at 7.53 Å)", "energy_meV_per_magnetic_atom": -9.7}, {"order": "spins opposed in none of the Cu1–Cu2 pairs at 3.04 Å, all at 3.27 Å, none of the Cu2–Cu2 pairs at 4.73 Å and none at 7.53 Å", "energy_meV_per_magnetic_atom": -9.6}, {"order": "spins opposed in none of the Cu1–Cu2 pairs at 3.04 Å, all at 3.27 Å, all of the Cu2–Cu2 pairs at 4.73 Å and all at 7.53 Å", "energy_meV_per_magnetic_atom": -9.6}, {"order": "spins opposed in all of the Cu1–Cu2 pairs at 3.04 Å, all at 3.27 Å, none of the Cu2–Cu2 pairs at 4.73 Å and all at 7.53 Å", "energy_meV_per_magnetic_atom": -4.5}, {"order": "parallel spins", "energy_meV_per_magnetic_atom": 0}]}, "ground_state": {"method": "r²SCAN", "program": "dft", "energy_above_hull_meV_per_atom": 0}, "notes_on_the_results": {"notes": ["By their coarse meshes of k-points, the list's energies can be several meV off.", "Spins are parallel out to 3.04 Å, and opposed in all of the Cu1–Cu2 pairs at 3.29 Å and in all of the Cu2–Cu2 pairs at 3.46 Å. The spins form alternating (1 −2 0) layers, 2.5 Å apart.", "This is the lowest state found from 18 collinear starts. The list's distances and energies, per Cu, are from rougher runs with fewer k-points, on the structure relaxed from parallel spins. With the two compared states relaxed and with the full k-points, this state lies 11.0 meV per Cu below parallel spins. The list leaves out further states, from −9.5 up.", "Without a U, the gap in r²SCAN of a compound with moments on an open d shell can be several times too narrow."]}}